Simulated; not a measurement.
{"formula": "FrK5I6", "space_group": "C2/m", "property": "refractive index and optical absorption", "method": {"name": "r²SCAN+rVV10 by independent particles, moved to HSE06's gap, without excitons, local fields, phonons or spin–orbit coupling", "program": "dft", "known_error": "In our tests on 54 crystals with direct gaps over 1.2 eV, it missed the refractive index measured below the gap by 3% on average, while Abbe numbers were about a quarter too high, and absorption near the edge was often only half the measured."}, "notes": ["The onsets rest on HSE06's gap, which is too narrow in such halides, and leave out excitons, which lower a real edge and so take back part of that error. In our tests on five, that gap lay from 1.5 eV under the measured edge of absorption to 0.3 above it.", "The remaining notes are on the crystal's structure and ground state.", "Nearly all the compounds of Fr from which the hull is built are copies of like elements' compounds, so a missing competing phase is likelier than usual.", "The gap of a halide in r²SCAN+rVV10 is typically 25 to 35% too narrow, by our tests.", "With spin–orbit coupling a gap in r²SCAN+rVV10 is usually too narrow, so it needn't be nearer the real one than the gap without."], "caution": "Some of these results are doubtful; see the notes after them.", "structure": {"cell": {"a": 8.779, "b": 15.186, "c": 8.76, "beta": 109.63}, "sites": [["Fr", "2a", 0, 0, 0], ["K", "2d", 0, 0.5, 0.5], ["K", "4g", 0, 0.3317, 0], ["K", "4h", 0, 0.1607, 0.5], ["I", "4i", 0.2664, 0, 0.7408], ["I", "8j", 0.2357, 0.3236, 0.7385]], "relaxed_in": "r²SCAN+rVV10", "starting_structure": "a guess, made by putting other elements into another crystal's structure, with its cell estimated from like compounds, by learned potentials and a fit to DFT's volumes"}, "values": {"refractive_index_at_long_wavelengths": 1.73, "electronic_permittivity": 2.98, "refractive_index_at_589_nm": 1.76, "birefringence_at_long_wavelengths": 0.001, "birefringence_at_589_nm": 0.001, "abbe_number": 27, "onset_of_direct_absorption_at_1_per_μm_eV": 4.88, "onset_above_band_gap_eV": 0.04, "onset_of_direct_absorption_at_10_per_μm_eV": 5.71, "direct_absorption_at_589_nm_per_μm": 0, "efficiency_of_an_ideal_solar_cell_0.5_μm_thick_by_direct_absorption_percent": 0.0}, "ground_state": {"method": "r²SCAN+rVV10", "program": "dft", "energy_above_hull_meV_per_atom": 23, "magnetic_order": "none"}, "notes_on_the_results": {"notes": ["Every transition is moved up by 0.48 eV, which makes the least direct gap 4.84 eV, as in HSE06. That is also its band gap.", "The transition across r²SCAN+rVV10's least direct gap, at Γ, is allowed: its Kane energy 2|p|²/m is 2.35 eV, as a mean over polarisations. Another strong transition lies only 0.04 eV higher, and isn't counted.", "The polarisations' onsets lie close together: their spread, from where one reaches 1 per μm to where all do, is 0.04 eV.", "Up to 12 eV, the mean ε₂, smoothed by 0.1 eV, has peaks of 4.8 at 7.0 eV and 5.8 at 8.7 eV.", "Spin–orbit coupling, which is left out, narrows the least direct gap by 0.34 eV, and may move the onsets by as much."]}, "run_times": {"this_property": ["HSE06 single point with band energies (12 atoms, 12 k-points, bands at 4 k-points): 22 s on 32 vCPUs (Intel Xeon).", "r²SCAN+rVV10 single point with independent-particle optics, 2 runs (12 atoms, 36 k-points): 86 s (1 k-point for the optics, 40 empty bands) and 20 min (90 empty bands, k·p interpolation between the k-points) on 4 vCPUs (Intel Xeon).", "Together these used 96 vCPU-minutes."]}}